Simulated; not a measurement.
{"formula": "ScZrAl2", "space_group": "Pmma", "property": "optical response and colour of a metal", "method": {"name": "r²SCAN", "program": "dft", "known_error": "In our tests on 21 metals, its reflectance near 633 nm missed the measured one by 4 percentage points in the median, but by 19 to 28 in copper, TiN and AuAl₂, and in an earlier test by 38 in VN."}, "notes": ["The spectrum is that of independent particles, without local fields or spin–orbit coupling. The free electrons' damping isn't calculated, but taken as 0.1 eV. The transitions between bands are smeared by 0.1 eV, and their lifetimes, which would smooth peaks and dips, are left out.", "A reflectance is a flat surface's at normal incidence, and the colour is that of its mirror reflection in daylight. They and ε are means over polarisations. The film is free-standing and has that mean ε, and the sunlight is AM1.5G. The sphere is far smaller than the wavelength, and a value for a range is a mean over photon energy.", "These are the figures of the magnetic order that is given, and can change much with that order. The plasma energy and colour can be far off if the moments are false.", "The lowest plasmon is taken as the first energy at which ε₁ rises through zero with an ε₂ under 2, or under 5 if that zero is sharp. The strongest peak of energy loss can lie far higher. Over 8 eV ε₁ often grazes zero, so the plasmon can be many eV wide, and another zero could have counted. Its energy hasn't been tested against measurement."], "caution": "The crystal's structure or ground state is in some doubt; see the notes after the results.", "values": {"unscreened_plasma_energy_of_free_electrons_eV": 3.58, "least_unscreened_plasma_energy_over_polarisations_eV": 3.33, "polarisation_of_plasmon_and_onset": "along b", "lowest_plasmon_eV": 15.48, "interband_onset_eV": null, "reflectance_percent": {"450 nm": 50, "550 nm": 53, "633 nm": 55, "650 nm": 55}, "permittivity_at_633_nm": {"ε1": -0.44, "ε2": 22}, "interband_ε2": {"0.5 eV": 54, "0.75 eV": 36, "1 eV": 27, "1.25 eV": 25, "1.5 eV": 26, "2 eV": 21, "3 eV": 14, "5 eV": 8.6}, "plasmonic_quality_−ε1/ε2_at_633_nm": 0.02, "colour_CIELAB": {"L*": 78, "a*": 1, "b*": 3, "C*": 4}, "sunlight_absorbed_by_an_opaque_piece_percent": 44, "daylight_through_a_10_nm_film_percent": 24, "width_of_hyperbolic_range_eV": 0.0, "absorption_of_a_small_sphere_in_water_um2_per_um3": {"400 to 700 nm": 15, "700 to 1350 nm": 5.3}, "mean_interband_ε2_from_800_to_2500_nm": 31}, "structure": {"cell": {"a": 6.328, "b": 3.015, "c": 8.111}, "sites": [["Sc", "2e", 0.25, 0, 0.0198], ["Zr", "2e", 0.25, 0, 0.4792], ["Al", "4j", 0.0351, 0.5, 0.7491]], "relaxed_in": "r²SCAN", "starting_structure": "a calculated one from the Alexandria database"}, "ground_state": {"method": "r²SCAN", "program": "dft", "energy_above_hull_meV_per_atom": 36, "magnetic_order": "ferromagnetic", "kind_of_order_is_decided_in_this_method": false}, "notes_on_the_results": {"notes": ["The free electrons' plasma energy is 3.58 eV (3.6 along a, 3.8 along b and 3.3 along c). The plasmon is given for light polarised along b, where the crystal conducts best. That polarisation's ε₁ first rises through zero at 1.19 eV, but with an ε₂ of 25 that is too damped to count as a plasmon. The lowest zero that is sharp, or has little loss, is the plasmon at 15.48 eV.", "For light polarised along b, the ε₂ of the transitions between bands is already over 1 at 0.3 eV, the lowest energy that is looked at, so no onset is given. A clear window, in which it stays under 1 just above the plasmon, is looked for only where the plasmon lies under 5 eV.", "At 633 nm, by axis, ε is 0.24 + 21i along a, −1.3 + 23i along b and −0.22 + 21i along c. Depending on the polarisation, it reflects 54% along a, 57% along b and 55% along c, a contrast of 3 points.", "The absorption of a small sphere of it in water has no strong, clear peak between 0.5 and 5 eV, but rises to 54 μm² per μm³ by 5 eV. The sphere's plasmon needs ε₁ near −3.5 and a small ε₂.", "From 4.25 eV to 6.26 eV, ε₁ is negative for one polarisation and positive for another, and that is the widest of several such stretches. But to count as hyperbolic it has to be larger in size than ε₂ in both, and no such range is 0.05 eV wide. Within that stretch it comes nearest at 5.44 eV, where ε is −1.1 + 8.9i along a, −3.4 + 9.2i along b and 1.8 + 7.6i along c.", "The remaining notes are on the crystal's structure and ground state.", "The magnetic order is undecided, since the lowest states are too close to rank with confidence. DFT often gives a metal weak moments that the real one lacks, so this one's may not be real."]}, "run_times": {"this_property": ["r²SCAN single point with independent-particle optics (8 atoms, 576 k-points, 98 bands, k·p interpolation between the k-points, spin-polarised): 29 s on 16 vCPUs (AMD EPYC)."]}}